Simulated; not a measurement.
{"formula": "V3Co4B7", "space_group": "Cmcm", "property": "Bader charges", "method": {"name": "r²SCAN, with Bader's analysis of the density", "program": "our DFT code", "known_error": "In our tests on over 100 crystals, our DFT code's and VASP's mean charges of an element differed by 0.01 e in the median, and by about 0.3 e at most, in perchlorates, where our DFT code's match a calculation with all the electrons."}, "notes": ["Sites are numbered by element in the order of the structure's list, and are given only where an element's atoms differ by 0.05 e or more.", "A Bader charge is not an oxidation state: in a salt it's usually smaller, and in an alloy it also counts how the atoms share the space.", "Our own script averages the atoms' charges, and gives any maximum of the density on a bond between two like atoms of a non-metal or metalloid to those atoms.", "Electrons between the atoms, as in an electride, count as an atom's unless the density has a maximum there.", "The remaining notes are on the crystal's structure and ground state.", "r²SCAN puts the magnetic metals Cr, Fe and Co too low in energy beside many of their compounds, so one that has been made can seem unstable, most of all where that element is among its competing phases.", "r²SCAN can give a metal moments that are too large, or that the real one lacks, and can choose the wrong order."], "caution": "The crystal's structure or ground state is in some doubt; see the notes after the results.", "values": {"mean_charges_e": {"V": 1.34, "Co": -0.05, "B": -0.55}, "charges_of_unlike_sites_e": {"Co1": 0.19, "Co2": -0.2, "Co3": -0.09, "B1": -0.51, "B2": -0.49, "B3": -0.54, "B4": -0.63}, "mean_basin_volumes_Å3": {"V": 8.4, "Co": 9.8, "B": 7.6}}, "structure": {"cell": {"a": 2.965, "b": 17.93, "c": 8.832}, "sites": [["V", "4c", 0, 0.1958, 0.25], ["V", "8f", 0, 0.0772, 0.5514], ["Co", "4c", 0, 0.0407, 0.25], ["Co", "4c", 0, 0.3449, 0.25], ["Co", "8f", 0, 0.304, 0.5083], ["B", "4c", 0, 0.4537, 0.25], ["B", "8f", 0, 0.2126, 0.6494], ["B", "8f", 0, 0.3906, 0.6477], ["B", "8f", 0, 0.4854, 0.5909]], "relaxed_in": "r²SCAN", "starting_structure": "a guess, made by putting other elements into another crystal's structure, and relaxing or resizing it with learned potentials"}, "ground_state": {"method": "r²SCAN", "program": "our DFT code", "energy_above_hull_meV_per_atom": 80, "magnetic_order": "ferromagnetic", "kind_of_order_is_decided_in_this_method": false}, "notes_on_the_results": {"notes": ["The remaining notes are on the crystal's structure and ground state.", "The magnetic order is undecided, since the lowest states are too close to rank with confidence."]}, "run_times": {"this_property": ["Our DFT code, r²SCAN single point with Bader charges (28 atoms, 540 k-points, spin-polarised): 3.4 min on 16 vCPUs (Intel Xeon)."]}}